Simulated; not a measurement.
{"formula": "Sn2Te5", "space_group": "C2/m", "property": "infrared spectrum", "method": {"name": "r²SCAN+rVV10, from the harmonic vibrations at Γ and the Born charges, with the response to a field in r²SCAN", "program": "dft", "known_error": "In our tests of r²SCAN on 200 measured infrared and Raman lines of 41 crystals, half of the frequencies were within 1.6% and nine in ten within 7%, soft ones worst, but no intensity was compared with a measurement."}, "notes": ["By symmetry, the optical modes are 6Ag + 3Bg, seen in Raman spectra alone; and 3Au + 6Bu, seen in infrared spectra alone.", "Only a few kinds of bond are examined in naming a mode's motion, so it may also stretch others.", "The lines are at their harmonic, transverse frequencies. Stability away from Γ wasn't calculated. Intensities are areas, averaged over directions and for a mole of the formula as it's written. A relative one has the largest as 100, and is null where symmetry forbids the line. Brackets give the direction of the field that is absorbed. Only the main shares of the kinetic energy are given.", "The values leave out spin–orbit coupling."], "caution": "Some of these results are doubtful; see the notes after them.", "values": {"infrared_active_lines": 9, "strongest_line_cm-1": null}, "structure": {"cell": {"a": 14.419, "b": 4.288, "c": 9.673, "beta": 124.97}, "sites": [["Sn", "4i", 0.3779, 0, 0.6386], ["Te", "2a", 0, 0, 0], ["Te", "4i", 0.1191, 0, 0.5709], ["Te", "4i", 0.3899, 0, 0.0872]], "relaxed_in": "r²SCAN+rVV10", "starting_structure": "a calculated one from the Alexandria database"}, "ground_state": {"method": "r²SCAN+rVV10", "program": "dft", "energy_above_hull_meV_per_atom": 74, "magnetic_order": "none"}, "notes_on_the_results": {"notes": ["In r²SCAN+rVV10 the gap is only 0.17 eV, under the 0.3 eV that we ask of an infrared spectrum. So the spectrum's numbers are only as calculated, and none but the number of lines counts as a value.", "The Born charges, as means over directions and each element's atoms, are 2.43 for Sn and −0.97 for Te. A line's dipole needn't follow from the mean Born charges, since their principal values run from 0.48 to 3.62 for Sn and from −5.02 to 8.27 for Te.", "The remaining notes are on the crystal's structure and ground state.", "In r²SCAN+rVV10, a gap as narrow as this crystal's is often half the real one, or less."]}, "run_times": {"this_property": ["r²SCAN+rVV10 finite-difference Γ-point phonons with their ground state, 2 runs (7 atoms): 2.1 min (180 k-points) and 4.9 min (648 k-points) on 16 vCPUs (AMD EPYC).", "r²SCAN DFPT permittivity and Born charges with their ground state (7 atoms, 180 k-points, 400-point k-mesh for the density and further k-points of its own for the field's response): 3.1 min on 16 vCPUs (AMD EPYC).", "Together these used 2.7 vCPU-hours."]}}